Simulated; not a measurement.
{"material": "amorphous In₃₃Ga₂₆Sn₂₂Zn₁₉ oxide", "nominal_atomic_percent": {"Ga": 10.34, "In": 13.12, "O": 60.24, "Sn": 8.75, "Zn": 7.55}, "how_its_cells_were_made": "The learned potential PET-MAD-S 1.6 cooled 6 melts of about 102 atoms (starting temperature 3500 to 4100 K) at 78 to 270 K/ps, with its pressure corrected to DFT's, to 45% of their starting temperature, and then to 300 K in a few ps. VASP, in r²SCAN+rVV10 without spin, then relaxed each glass's atoms and volume at 0 K. Springs kept the hot anions from pairing. So fast a quench leaves more disorder than a real glass has, and the composition may really crystallise or unmix.", "cell": "Number 4 of 6. One cell's values scatter about the glass's.", "atoms_in_the_cell": {"Ga": 10, "In": 14, "O": 62, "Sn": 9, "Zn": 8}, "structure": {"method": "A learned potential's quench, last relaxed in r²SCAN+rVV10 by our DFT code.", "cubic_cell_side_angstrom": 10.854, "positions_angstrom": {"Ga": [[4.52, 9.18, 5.18], [4.7, 10.75, 7.93], [4.82, 6.26, 1.09], [10.73, 5.82, 7.57], [10.19, 2.61, 8.62], [5.09, 9.03, 1.97], [10.29, 7.53, 10.54], [7.35, 3.02, 3.69], [6.42, 3.8, 1.22], [1.4, 3.23, 1.85]], "In": [[2.17, 3.38, 7.66], [4.79, 4.05, 9.39], [7.47, 9.27, 4.31], [1.68, 9.05, 3.99], [3.73, 6.23, 6.48], [7.01, 2.03, 8.82], [1.41, 6.17, 2.22], [3.69, 1.49, 10.81], [1.88, 5.38, 9.83], [1.76, 8.54, 7.47], [9.75, 9.41, 6.91], [2.46, 8.97, 0.4], [4.16, 1.01, 3.23], [6.8, 0.61, 1.58]], "O": [[3.42, 5.58, 2.01], [6.03, 7.71, 5.11], [2.9, 10.42, 7.55], [0.37, 10.26, 2.89], [6.85, 9.38, 1.13], [3.04, 8.09, 5.64], [4.2, 2.77, 4.23], [2.83, 8.09, 9.24], [7.97, 9.62, 8.05], [10.68, 2.32, 2.07], [0.84, 1.59, 7.66], [8.83, 5.73, 7.99], [8.82, 3.47, 10.09], [8.89, 10.74, 5.07], [6.11, 4.28, 2.94], [0.2, 9.48, 8.52], [2.28, 0.01, 10.55], [10.55, 1.46, 10.02], [9.01, 2.54, 4.41], [5.25, 7.09, 7.56], [0.3, 4.12, 8.39], [10.07, 5.02, 5.77], [2.92, 2.24, 1.81], [6.32, 1.71, 6.72], [0.33, 6.66, 9.24], [8.92, 0.43, 1.99], [5.97, 7.07, 2.41], [0.73, 1.78, 4.78], [6.72, 4.16, 8.65], [4.43, 5.38, 4.78], [6.83, 4.11, 5.39], [5.46, 9.65, 9.31], [3.26, 2.09, 6.5], [0.83, 7.77, 0.92], [0.58, 7.2, 3.8], [5.41, 2.76, 0.18], [8.48, 8.1, 5.82], [0.75, 9.89, 5.79], [5.53, 9.76, 3.64], [6.41, 1.41, 3.5], [5.53, 9.9, 6.51], [3.16, 10.65, 4.64], [8.88, 8.35, 3.08], [6.92, 7.42, 9.65], [2.01, 5.62, 7.48], [4.48, 8.02, 0.49], [6.38, 5.36, 0.33], [1.01, 4.7, 0.75], [1.4, 4.31, 3.43], [4.72, 0.13, 1.4], [4.89, 1.45, 8.93], [8.26, 5.89, 3.74], [7.86, 2.82, 1.75], [8.73, 2.42, 7.5], [4.02, 5.85, 10.1], [2.81, 3.35, 9.68], [7.67, 0.76, 10.4], [0.03, 7.43, 6.56], [3.11, 8.79, 2.44], [9.37, 9.09, 10.77], [9.0, 6.34, 0.4], [4.3, 4.28, 7.33]], "Sn": [[10.14, 0.92, 3.63], [9.32, 2.01, 0.59], [1.89, 0.68, 6.1], [7.49, 9.43, 10.0], [7.92, 5.47, 9.75], [4.82, 7.71, 9.36], [5.05, 3.04, 5.98], [9.73, 6.86, 4.8], [6.25, 5.94, 4.17]], "Zn": [[8.06, 1.39, 5.93], [9.83, 9.47, 1.77], [0.98, 0.22, 9.18], [8.22, 4.32, 6.78], [7.96, 7.04, 1.9], [6.75, 8.3, 7.05], [3.48, 4.3, 3.43], [0.01, 3.64, 4.69]]}}, "density": {"method": "The volume that VASP's r²SCAN+rVV10 gave after the learned potential's quench.", "known_error": "It was 4% from the measured density (root mean square) in 45 oxide glasses and dense films.", "g_per_cm3": 6.35}, "thermal_conductivity": {"method": "Calculated by the harmonic theory of Allen and Feldman, in r²SCAN+rVV10 without spin, by our plane-wave PAW DFT code. That relaxed the cell's atoms again at its volume, to 0.003 eV/Å, and found its force constants by perturbation theory, at 500 eV and Γ. They were interpolated to 4×4×4 wavevectors, with the long-ranged forces of the Born charges. A mode's diffusivity sums its couplings to the others by the heat flux, and we gave that sum's delta function a Gaussian's standard deviation of 1 meV, which is four spacings of the lower half of the modes. The modes have Bose–Einstein statistics, and the structure is frozen at every temperature. Anharmonicity, the long free paths of sound waves, any electrons' heat and a film's interfaces are left out.", "known_error": "It usually reads low, and it failed its check on films. For about 55 bulk oxide glasses at room temperature, it gave a median 0.8 of the measured value, and 0.65 to 1.1 for eight in ten. About a quarter of those were measured as diffusivities, which we multiplied by our own heat capacities. For 19 oxide and nitride films the median was 0.8 too, but that range was 0.5 to 1.6, and it predicted the changes between one laboratory's films no better than assuming none. In–Zn and In–Ga–Zn oxides read 0.45 to 0.75, and no oxide of Hf or Zr could be checked. Other temperatures are nearly unchecked, and the cold values can be much lower still, as Si₃N₄'s was at 100 K.", "at_300_k_w_per_m_k": 0.821, "along_x_y_and_z_at_300_k_w_per_m_k": [0.871, 0.751, 0.841], "by_temperature_w_per_m_k": {"100 K": 0.45, "150 K": 0.6, "200 K": 0.702, "250 K": 0.773, "300 K": 0.821, "400 K": 0.88, "500 K": 0.911, "600 K": 0.93}}, "dielectric_response": {"method": "Perturbation theory in r²SCAN+rVV10 by our DFT code, on a shifted 2×2×2 mesh, with the ions' part from the harmonic modes at Γ. One soft mode can dominate that part in a cell.", "known_error": "These weren't themselves checked against measurements. In 356 oxide cells both constants were a median 2% above those of a method in VASP, whose static constant erred by about 25% against measured oxides. That one was 1.6 to 1.8 times too high for five of nine films with much La or Zr, and only 0.4 to 0.6 of the four highest measured constants, those of Nb₂O₅, SrTa₂O₆, LaLuO₃ and a bismuth borate.", "electronic_dielectric_constant": 4.24, "static_dielectric_constant": 15.6, "mean_born_charges_e": {"Ga": 3.04, "In": 3.26, "O": -2.1, "Sn": 4.07, "Zn": 2.2}}, "notes_on_the_results": {"remarks": ["1 of the 6 melts showed Bragg peaks at first, and ended amorphous only when cooled again, faster."]}, "run_times": ["r²SCAN+rVV10 relaxation, perturbation theory with a field and Allen–Feldman sums in our DFT code (103 atoms): 768 s on 16 vCPUs (AMD EPYC)."]}